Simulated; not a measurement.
{"formula": "P2Te2O9", "space_group": "Cc", "property": "piezoelectric response", "method": {"name": "r²SCAN, from the Berry phases and stresses of strained cells, the Born charges and the vibrations at Γ, at 0 K", "program": "dft", "known_error": "In our tests of r²SCAN on three crystals like wurtzite, d₃₃ was 2 to 20% from the measured one, and a soft crystal's coefficients, or those whose electrons' and atoms' parts largely cancel, can be much further off."}, "notes": ["The coefficients are the independent ones of one domain, in Voigt's notation, with x along a and y in the plane of a and b. e is for a held strain, and d for a free crystal.", "The values leave out spin–orbit coupling.", "The remaining notes are on the crystal's structure and ground state.", "The gap in r²SCAN is typically 20 to 30% too narrow, by our tests.", "With spin–orbit coupling a gap in r²SCAN is usually too narrow, so it needn't be nearer the real one than the gap without."], "structure": {"cell": {"a": 5.373, "b": 13.675, "c": 9.606, "beta": 103.4}, "sites": [["P", "4a", 0, 0.0971, 0], ["P", "4a", 0.0588, 0.1832, 0.5913], ["Te", "4a", 0.0252, 0.4697, 0.0574], ["Te", "4a", 0.256, 0.2104, 0.2947], ["O", "4a", 0.0051, 0.2039, 0.9519], ["O", "4a", 0.0103, 0.1909, 0.4268], ["O", "4a", 0.0411, 0.2831, 0.6618], ["O", "4a", 0.0736, 0.0934, 0.1651], ["O", "4a", 0.1932, 0.0352, 0.9415], ["O", "4a", 0.2297, 0.4455, 0.4416], ["O", "4a", 0.3296, 0.1407, 0.6469], ["O", "4a", 0.3566, 0.3842, 0.1314], ["O", "4a", 0.4754, 0.1082, 0.3872]], "relaxed_in": "r²SCAN", "starting_structure": "a measured one from the Crystallography Open Database"}, "values": {"largest_longitudinal_e_C_per_m2": 0.35, "largest_longitudinal_d_pC_per_N": 6.2, "largest_shear_d_pC_per_N": 9.3, "size_of_hydrostatic_d_pC_per_N": 4.2, "largest_longitudinal_g_mV_m_per_N": 48.9, "largest_thickness_coupling_k2_percent": 1.4, "largest_shear_thickness_coupling_k2_percent": 2.7, "largest_clamped_film_e31f_C_per_m2": 0.5, "largest_harvesting_figure_GPa": 1.8, "e_C_per_m2": {"e11": 0.05, "e12": 0.25, "e13": 0.28, "e15": 0.03, "e24": -0.09, "e26": -0.1, "e31": -0.17, "e32": -0.32, "e33": 0.35, "e35": -0.18}, "d_pC_per_N": {"d11": -0.7, "d12": 1.7, "d13": 3.0, "d15": 0.8, "d24": -1.7, "d26": -1.9, "d31": -1.1, "d32": -4.3, "d33": 6.2, "d35": -3.9}, "elastic_constants_GPa": {"C11": 160, "C12": 52.9, "C13": 26.3, "C22": 109, "C23": 32.4, "C33": 79.9, "C44": 44.3, "C55": 44.7, "C66": 46.6, "C15": -17.9, "C25": -1.3, "C35": -5.5, "C46": 6.6}}, "ground_state": {"method": "r²SCAN", "program": "dft", "energy_above_hull_meV_per_atom": 0, "magnetic_order": "none"}, "notes_on_the_results": {"notes": ["The longitudinal e is largest in size along (x, y, z) = (−0.07, 0.00, 1.00), at +0.35 C/m². Of that, +0.04 comes from the electrons with the atoms held, and +0.31 from the atoms' shifts, to which the vibration at 177 cm⁻¹ (48% O, 39% Te and 13% P, by kinetic energy) gives +0.24.", "A plate's most nearly longitudinal thickness vibration has a coupling k² of up to 1.4%, with the plate's normal along (x, y, z) = (0.01, 0.00, 1.00). Along it, the static permittivity with the cell held is 13.9, and the stiffness against stretching is 80 GPa. A shear thickness vibration's k² is up to 2.7%, with the normal along (x, y, z) = (0.33, 0.31, 0.89). Its motion is along (x, y, z) = (0.65, 0.42, −0.64), with an e of 0.36 C/m² in size and a stiffness at zero field of 39.5 GPa. The static permittivity along that normal is 13.0.", "In a film that its substrate holds in the plane, the transverse coefficient e₃₁,f, which is the charge on its faces for a stretch in the plane, is up to 0.50 C/m² in size, with the film's normal along (x, y, z) = (−0.28, 0.00, 0.96). With that normal, e₃₁,f is −0.50 C/m² for a stretch along (x, y, z) = (0.00, 1.00, 0.00), against −0.35 for one across that. Of the −0.50, −0.06 comes from the electrons with the atoms held, and −0.44 from the atoms' shifts, to which the vibration at 177 cm⁻¹ (48% O, 39% Te and 13% P, by kinetic energy) gives −0.33. The harvesting figure e₃₁,f²/ε is up to 1.8 GPa, with the normal along (x, y, z) = (−0.19, 0.00, 0.98), where e₃₁,f is 0.49 C/m² in size and the film's relative permittivity is 15.0.", "In size, the largest longitudinal d is 6.2 pC/N, along (x, y, z) = (−0.04, 0.00, 1.00). The largest voltage coefficient g of a plate with electrodes on its faces, which is d over the free crystal's permittivity, both along its normal, is 48.9 mV m/N, along (x, y, z) = (0.05, 0.00, 1.00). The largest shear coefficient of any cut is 9.3 pC/N in size, with the field along (x, y, z) = (0.20, 0.49, 0.85), and the shear in a plane that contains the field. The hydrostatic coefficient, which is the polarisation that an equal pressure on all sides gives, is 4.2 pC/N in size."]}, "run_times": {"this_property": ["r²SCAN DFPT Γ-point phonons, permittivity and Born charges with their ground state (26 atoms, 30 k-points, further k-points of its own for the field's response): 74 s on 16 vCPUs (AMD EPYC).", "r²SCAN single point with Berry-phase polarisation, 9 runs (26 atoms, 75 k-points): 43 s to 2.1 min each on 16 vCPUs (AMD EPYC), summing to 9.8 min.", "Together these used 3.0 vCPU-hours."]}}